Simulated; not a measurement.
{"formula": "K2RuO4", "space_group": "Pnma", "property": "magnetic ground state among collinear orders", "method": {"name": "r²SCAN", "program": "dft", "known_error": "On insulators without a U in our tests, it told rightly whether a magnet has a net moment or is an antiferromagnet in 124 of 135, missed measured ordered moments by 0.4 μB on average, and gave an order to 9 of 22 that really have none. Its competing phases and elements may have used one too. Put on one zero, their energies agreed within 0.13 meV per atom in nine of ten, but about one magnetic run in fifty ended in another state."}, "notes": ["The moments are spins alone, and a site's is that within a sphere whose radius is about 0.4 of its atom's shortest bond. That holds only a third to three quarters of a 4d or 5d ion's spin.", "A label such as O1 counts that element's sites, in the structure's order."], "caution": "Some of these results are doubtful; see the notes after them.", "values": {"magnetic_order": "antiferromagnetic", "kind_of_order_is_decided_in_this_method": true, "net_moment_μB_per_formula_unit": 0.0, "site_moments_μB": {"Ru": [0.79, -0.79], "O1": [0.18, -0.18], "O2": [0.17, -0.17], "O3": [0.18, -0.18]}, "list_of_orders": [{"order": "the ground state's order (spins opposed in half of the Ru–Ru pairs at 4.78 Å and all at 5.31 Å)", "energy_meV_per_magnetic_atom": -4.8}, {"order": "spins opposed in all of the Ru–Ru pairs at 4.78 Å and all at 5.31 Å", "energy_meV_per_magnetic_atom": -4.5}, {"order": "spins opposed in half of the Ru–Ru pairs at 4.78 Å and half at 5.31 Å", "energy_meV_per_magnetic_atom": -4.0}, {"order": "spins opposed in all of the Ru–Ru pairs at 4.78 Å and none at 5.31 Å", "energy_meV_per_magnetic_atom": -3.5}, {"order": "parallel spins", "energy_meV_per_magnetic_atom": 0}]}, "structure": {"cell": {"a": 7.75, "b": 6.07, "c": 10.66}, "sites": [["K", "4c", 0, 0.25, 0.2065], ["K", "4c", 0.1525, 0.25, 0.5677], ["Ru", "4c", 0.2117, 0.25, 0.9202], ["O", "4c", 0.3173, 0.25, 0.069], ["O", "4c", 0.4861, 0.25, 0.5644], ["O", "8d", 0.212, 0.5129, 0.3408]], "relaxed_in": "r²SCAN", "starting_structure": "a calculated one from the Materials Project"}, "ground_state": {"method": "r²SCAN", "program": "dft", "energy_above_hull_meV_per_atom": 33}, "notes_on_the_results": {"notes": ["By their coarse meshes of k-points, the list's energies can be several meV off.", "The crystal lies 33 meV per atom above another structure of this formula, one built by analogy with a form of Na₂RuO₄, in space group P2_1/c.", "Spins are opposed in half of the Ru–Ru pairs at 4.78 Å and in all at 5.31 Å. The spins form (210) layers 1.1 to 2.1 Å apart, two up and two down.", "This is the lowest state found from 11 collinear starts. The list's distances and energies, per Ru, are from rougher runs with fewer k-points, on the structure relaxed from parallel spins. With the full k-points, and relaxed only where that promised a gain, this state lies 4.8 meV per Ru below parallel spins. Relaxing this order promised next to no gain, so its structure is the one to which the parallel start relaxed. The list leaves out further states, from −3.5 up.", "Without a U, the gap in r²SCAN of a compound with moments on an open d shell can be several times too narrow.", "The ground state leaves out spin–orbit coupling, which is strong on Ru, and can change or remove the moments, and with them the order and any gap."]}}